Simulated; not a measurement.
{"formula": "SrGa4S7", "space_group": "Pmn2_1", "property": "phonon spectrum", "method": {"name": "harmonic phonons by finite displacements in r²SCAN", "program": "The DFT code for the forces and phonopy 4.13 for the interpolation, with our own scripts for the force constants and sums", "known_error": "In our tests of r²SCAN on insulators without moments, the highest optical frequency at Γ, without any longitudinal shift, was typically 1.3% from the measured one (91 crystals) and the entropy at 298 K 1.2% (62), with nine in ten within about 6 and 4%, but one soft polar mode was 30% too low."}, "notes": ["The force constants are from frozen waves at 8 distinct wavevectors, on a superlattice that is at least 11 Å across.", "The LO–TO splitting is from Born charges and ε∞ found by perturbation theory with r²SCAN.", "The optical frequencies at Γ are without the shift of the longitudinal modes.", "The sums over the modes are given whether or not the crystal survives to each temperature, and leave out anharmonicity and thermal expansion.", "An instability between the calculated wavevectors could be missed, as could a weak one to a uniform strain.", "The Debye temperature is that of a Debye spectrum with the same mean frequency, and can lie far from the usual one, which rests on the sound waves.", "The dispersion's lines are in the reciprocal axes of the conventional cell, and run from Γ up to the wave that doubles the primitive cell. A point with * is interpolated, which is least sure for the lowest branches, and can make a real mode imaginary. At ζ = 0 the longitudinal modes have their shift for that direction.", "Wavevectors q are in the reciprocal axes of the conventional cell.", "The remaining notes are on the crystal's structure and ground state.", "The gap in r²SCAN is typically 20 to 30% too narrow, by our tests."], "structure": {"cell": {"a": 14.914, "b": 6.259, "c": 5.973}, "sites": [["Sr", "2a", 0, 0.1143, 0], ["Ga", "4b", 0.1202, 0.6623, 0.3184], ["Ga", "4b", 0.2485, 0.179, 0.3318], ["S", "2a", 0, 0.8493, 0.4411], ["S", "4b", 0.1141, 0.3153, 0.4182], ["S", "4b", 0.1168, 0.7036, 0.9401], ["S", "4b", 0.2484, 0.1774, 0.941]], "relaxed_in": "r²SCAN", "starting_structure": "a calculated one from the Alexandria database"}, "values": {"has_imaginary_modes": false, "highest_frequency_cm-1": 424, "optical_frequencies_at_gamma_cm-1": [35, 36, 47, 51, 56, 58, 70, 70, 84, 88, 90, 91, 93, 100, 104, 112, 125, 125, 129, 131, 134, 135, 135, 142, 150, 150, 154, 154, 157, 160, 160, 174, 175, 180, 180, 190, 193, 233, 235, 266, 268, 308, 310, 311, 311, 319, 322, 323, 330, 330, 331, 332, 338, 348, 348, 349, 359, 363, 364, 364, 366, 376, 377, 379, 380, 390, 393, 396, 423], "highest_longitudinal_frequency_at_gamma_cm-1": 424, "frequencies_at_zone_boundary_cm-1": {"q = (1/2, 0, 0)": [16, 16, 26, 26, 40, 40, 50, 50, 67, 67, 78, 78, 93, 93, 95, 95, 105, 105, 109, 109, 130, 130, 132, 132, 136, 136, 149, 149, 151, 151, 155, 155, 159, 159, 178, 178, 180, 180, 190, 190, 234, 234, 268, 268, 309, 309, 311, 311, 320, 320, 329, 329, 331, 331, 339, 339, 346, 346, 359, 359, 362, 362, 368, 368, 374, 374, 387, 387, 389, 389, 421, 421], "q = (1/2, 0, 1/2)": [39, 39, 40, 40, 60, 60, 67, 67, 79, 79, 82, 82, 87, 87, 98, 98, 104, 104, 111, 111, 116, 116, 127, 127, 133, 133, 138, 138, 157, 157, 160, 160, 164, 164, 176, 176, 183, 183, 192, 192, 260, 260, 262, 262, 311, 311, 315, 315, 320, 320, 328, 328, 332, 332, 342, 342, 347, 347, 354, 354, 359, 359, 366, 366, 377, 377, 385, 385, 396, 396, 404, 404], "q = (0, 0, 1/2)": [40, 40, 41, 41, 55, 55, 67, 67, 77, 77, 81, 81, 93, 93, 100, 100, 103, 103, 104, 104, 122, 122, 124, 124, 131, 131, 142, 142, 156, 156, 161, 161, 163, 163, 179, 179, 180, 180, 193, 193, 260, 260, 262, 262, 311, 311, 315, 315, 321, 321, 323, 323, 336, 336, 344, 344, 346, 346, 353, 353, 363, 363, 363, 363, 379, 379, 382, 382, 393, 393, 407, 407], "q = (0, 1/2, 0)": [42, 43, 45, 48, 53, 54, 56, 68, 68, 73, 78, 80, 80, 90, 95, 104, 106, 106, 110, 112, 120, 123, 124, 131, 134, 141, 142, 146, 148, 151, 151, 152, 165, 167, 171, 172, 172, 173, 192, 194, 242, 243, 266, 269, 308, 311, 312, 313, 317, 320, 321, 327, 328, 332, 344, 347, 350, 351, 356, 356, 358, 361, 361, 369, 375, 382, 383, 387, 395, 398, 398, 414], "q = (1/2, 1/2, 1/2)": [42, 42, 52, 52, 63, 63, 80, 80, 83, 83, 88, 88, 90, 90, 95, 95, 110, 110, 115, 115, 123, 123, 125, 125, 132, 132, 139, 139, 147, 147, 154, 154, 166, 166, 170, 170, 173, 173, 193, 193, 267, 267, 271, 271, 308, 308, 316, 316, 317, 317, 321, 321, 336, 336, 339, 339, 346, 346, 354, 354, 362, 362, 370, 370, 379, 379, 384, 384, 397, 397, 402, 402], "q = (0, 1/2, 1/2)": [44, 44, 49, 49, 64, 64, 82, 82, 84, 84, 84, 84, 90, 90, 94, 94, 111, 111, 118, 118, 121, 121, 121, 121, 134, 134, 138, 138, 150, 150, 152, 152, 166, 166, 171, 171, 172, 172, 194, 194, 268, 268, 270, 270, 310, 310, 313, 313, 319, 319, 320, 320, 335, 335, 341, 341, 349, 349, 353, 353, 363, 363, 369, 369, 377, 377, 385, 385, 393, 393, 404, 404], "q = (1/2, 1/2, 0)": [45, 45, 49, 49, 55, 55, 60, 60, 71, 71, 77, 77, 85, 85, 98, 98, 108, 108, 115, 115, 121, 121, 124, 124, 137, 137, 144, 144, 150, 150, 153, 153, 165, 165, 172, 172, 174, 174, 192, 192, 242, 242, 268, 268, 311, 311, 312, 312, 316, 316, 327, 327, 332, 332, 340, 340, 350, 350, 355, 355, 362, 362, 364, 364, 377, 377, 389, 389, 394, 394, 408, 408]}, "dispersion_cm-1": {"(ζ, 0, 0)": {"ζ = 0": [0, 0, 0, 35, 42, 47, 51, 56, 58, 70, 77, 84, 88, 90, 91, 93, 102, 104, 112, 125, 128, 131, 133, 134, 135, 135, 142, 150, 150, 154, 154, 157, 160, 161, 175, 177, 180, 180, 190, 193, 233, 235, 267, 268, 308, 310, 311, 311, 319, 322, 325, 330, 330, 332, 338, 342, 348, 349, 353, 359, 363, 364, 364, 370, 376, 377, 380, 385, 390, 393, 419, 423], "ζ = 1/4*": [9, 10, 20, 32, 36, 47, 50, 54, 61, 69, 77, 81, 90, 92, 92, 99, 99, 104, 110, 119, 129, 131, 132, 133, 135, 137, 144, 150, 151, 153, 155, 156, 159, 160, 176, 178, 179, 181, 190, 192, 233, 234, 267, 268, 308, 310, 310, 311, 319, 321, 326, 329, 332, 332, 337, 342, 346, 347, 356, 360, 362, 364, 365, 370, 375, 375, 383, 386, 390, 391, 420, 422], "ζ = 1/2": [16, 16, 26, 26, 40, 40, 50, 50, 67, 67, 78, 78, 93, 93, 95, 95, 105, 105, 109, 109, 130, 130, 132, 132, 136, 136, 149, 149, 151, 151, 155, 155, 159, 159, 178, 178, 180, 180, 190, 190, 234, 234, 268, 268, 309, 309, 311, 311, 320, 320, 329, 329, 331, 331, 339, 339, 346, 346, 359, 359, 362, 362, 368, 368, 374, 374, 387, 387, 389, 389, 421, 421]}, "(0, ζ, 0)": {"ζ = 0": [0, 0, 0, 35, 36, 48, 51, 56, 58, 70, 74, 84, 88, 90, 91, 93, 100, 104, 112, 125, 125, 129, 131, 134, 135, 135, 142, 150, 150, 154, 155, 157, 160, 162, 174, 175, 180, 190, 191, 200, 233, 235, 266, 269, 308, 310, 311, 316, 319, 322, 323, 330, 331, 332, 334, 344, 348, 349, 358, 359, 364, 364, 364, 366, 377, 379, 380, 390, 393, 396, 399, 424], "ζ = 1/4*": [26, 28, 38, 46, 48, 48, 54, 55, 62, 73, 77, 82, 91, 95, 95, 96, 101, 104, 109, 116, 121, 127, 128, 132, 133, 141, 143, 145, 150, 151, 153, 155, 162, 165, 170, 173, 177, 185, 191, 197, 237, 239, 267, 268, 310, 311, 312, 313, 317, 321, 323, 324, 330, 336, 338, 344, 348, 352, 356, 358, 359, 362, 368, 370, 372, 379, 382, 388, 394, 398, 399, 419], "ζ = 1/2": [42, 43, 45, 48, 53, 54, 56, 68, 68, 73, 78, 80, 80, 90, 95, 104, 106, 106, 110, 112, 120, 123, 124, 131, 134, 141, 142, 146, 148, 151, 151, 152, 165, 167, 171, 172, 172, 173, 192, 194, 242, 243, 266, 269, 308, 311, 312, 313, 317, 320, 321, 327, 328, 332, 344, 347, 350, 351, 356, 356, 358, 361, 361, 369, 375, 382, 383, 387, 395, 398, 398, 414]}, "(0, 0, ζ)": {"ζ = 0": [0, 0, 0, 35, 36, 47, 55, 58, 58, 70, 70, 84, 88, 90, 91, 93, 100, 104, 114, 125, 125, 129, 131, 134, 135, 136, 142, 150, 150, 154, 154, 160, 160, 161, 174, 179, 180, 180, 193, 199, 233, 236, 266, 268, 308, 311, 311, 319, 322, 323, 330, 330, 331, 332, 338, 346, 348, 348, 352, 359, 363, 364, 366, 368, 376, 379, 380, 381, 390, 396, 402, 423], "ζ = 1/4*": [24, 24, 44, 45, 47, 48, 53, 70, 70, 71, 71, 86, 87, 89, 90, 99, 101, 102, 109, 116, 121, 124, 128, 130, 132, 138, 139, 149, 150, 156, 157, 162, 164, 165, 174, 179, 181, 181, 194, 194, 243, 246, 267, 269, 306, 309, 317, 317, 319, 324, 326, 328, 333, 335, 341, 345, 347, 351, 352, 353, 362, 362, 365, 366, 377, 380, 381, 381, 392, 395, 403, 416], "ζ = 1/2": [40, 40, 41, 41, 55, 55, 67, 67, 77, 77, 81, 81, 93, 93, 100, 100, 103, 103, 104, 104, 122, 122, 124, 124, 131, 131, 142, 142, 156, 156, 161, 161, 163, 163, 179, 179, 180, 180, 193, 193, 260, 260, 262, 262, 311, 311, 315, 315, 321, 321, 323, 323, 336, 336, 344, 344, 346, 346, 353, 353, 363, 363, 363, 363, 379, 379, 382, 382, 393, 393, 407, 407]}}, "density_of_states": {"bin_width_cm-1": 25, "percent_of_modes": [0, 6, 7, 10, 8, 10, 10, 6, 0, 1, 4, 0, 10, 9, 9, 8, 3]}, "mean_frequency_cm-1": 215, "mean_frequency_by_element_cm-1": {"Sr": 68, "Ga": 185, "S": 254}, "debye_temperature_of_the_mean_frequency_K": 413, "widest_gap_cm-1": 33, "branch_groups": [{"branches": 40, "range_cm-1": [0, 200], "kinetic_energy_percent": {"S": 44, "Ga": 41, "Sr": 15}}, {"branches": 4, "range_cm-1": [233, 273], "kinetic_energy_percent": {"S": 70, "Ga": 30}}, {"branches": 28, "range_cm-1": [306, 424], "kinetic_energy_percent": {"S": 77, "Ga": 23}}], "zero_point_energy_meV_per_atom": 40.1, "vibrational_free_energy_meV_per_atom": {"50 K": 39, "100 K": 36, "200 K": 19, "298 K": -8, "600 K": -132, "1000 K": -354}, "vibrational_entropy_J_per_K_mol_atoms": {"50 K": 3.8, "100 K": 10.5, "200 K": 22.0, "298 K": 30.5, "600 K": 46.9, "1000 K": 59.4}, "isochoric_heat_capacity_J_per_K_mol_atoms": {"50 K": 6.5, "100 K": 13.0, "200 K": 19.9, "298 K": 22.3, "600 K": 24.2, "1000 K": 24.7}, "isochoric_specific_heat_at_298_K_J_per_g_K": 0.453, "mean_on_site_force_constant_N_per_m": {"Sr": 31, "Ga": 192, "S": 145}}, "ground_state": {"method": "r²SCAN", "program": "dft", "energy_above_hull_meV_per_atom": 37, "magnetic_order": "none"}, "notes_on_the_results": {"notes": ["The zone's boundary is listed only where a wave doubles the cell. The softest mode there has 45% of its kinetic energy on Ga, 38% on S and 17% on Sr."]}, "run_times": {"this_property": ["r²SCAN single point (24 atoms, 64 k-points): 2.4 min on 4 vCPUs (Intel Xeon).", "r²SCAN single point, 169 runs: from 13 s (24 atoms, 64 k-points) to 2.0 min (48 atoms, 32 k-points) on 16 vCPUs, summing to 2.1 h.", "r²SCAN DFPT permittivity and Born charges with their ground state (24 atoms, 18 k-points, further k-points of its own for the field's response): 53 s on 16 vCPUs (Intel Xeon).", "phonopy, phonon spectrum and thermal properties from given force constants (24 atoms): 6 s on 4 vCPUs (AMD EPYC).", "phonopy, phonon density of states from given force constants (24 atoms): 3 s on 4 vCPUs (AMD EPYC).", "phonopy, phonon dispersion from given force constants (24 atoms): 3 s on 4 vCPUs (AMD EPYC).", "Together these used 33 vCPU-hours."]}}